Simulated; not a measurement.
{"material": "amorphous Ge₃₅Sb₁₃Se₅₂", "family": "infrared chalcogenide glasses", "design": {"base": "Se", "second": "Ge", "second_percent": 35, "third": "Sb", "third_percent": 13, "fourth": null, "fourth_percent": 0}, "nominal_atomic_percent": {"Ge": 35.0, "Sb": 13.0, "Se": 52.0}, "method": "One cell of this glass, which learned potentials quenched from the melt and DFT then relaxed. One cell's values scatter about the glass's. The melts were cooled under a load, which was chosen to bring six trial glasses near their measured densities. So fast a quench leaves more disorder than a real glass has, and the composition may really crystallise or unmix. VASP then calculated the cells in r²SCAN+rVV10 at one k-point, without spin. A cell counts as relaxed if no force is over 0.15 eV/Å. A learned potential proposes how the ions follow a strain or a field, and directions in which it slides are pinned. That can leave one cell's modulus a fifth too high. The moduli are Voigt's averages, an upper bound. Neighbours are counted within 0.4 Å of the sum of their covalent radii but not across four-membered rings, and their means are over the atoms. The mean bond length averages each kind of bond's median. The formation energy is from the elements' crystals and molecules, whose runs had their own cutoff and k-meshes, with no correction. The electrons' responses are plain r²SCAN's. The spectrum is of independent electrons on a finer mesh, with the empty bands raised by HSE06's shift. Tauc's line is fitted where α is 100,000 to 400,000 per cm. The index is at 1550 nm, from that spectrum alone. The index leaves out the defects' absorption, below the Tauc gap or under 0.25 eV in r²SCAN. A nearly gapless cell's index can be a fifth from the others'.", "check_against_measurements": {"summary": "Against measurements on chalcogenide films and glasses, this method's mean error, and its root-mean-square error in a change, were: density 3% low and 4% (32 cases, and 1 with no value); Young's modulus 14% low and 20% (32 cases); index 7% high and 11% (18 cases); dielectric constant κ 4% high and 24% (8 cases, and 2 with no value); Tauc gap 22% low and 29% (27 cases). Over amorphous materials of all sorts, they were 1% high and 2% for 50 bond lengths, and 1% high and 13% for 53 coordination numbers. Between like materials the Tauc gap did no better than predicting no change. There were too few cases to judge dielectric constant κ. No formation energy or thermal conductivity was compared.", "properties": {"density": {"bar": "met", "least_change_taken_as_resolved": "10%"}, "Young's modulus": {"bar": "missed, with an error in a change of 20%, against a bar of 13% and 44% for predicting no change", "least_change_taken_as_resolved": "22%"}, "refractive index": {"bar": "missed, with an error in a change of 11%, against a bar of 3.5% and 22% for predicting no change", "least_change_taken_as_resolved": "13%"}, "mean bond length": {"bar": "missed, with an error in a change of 2.7% among films, against a bar of 2% and 22% for predicting no change", "least_change_taken_as_resolved": "4%"}, "mean coordination number": {"bar": "missed, with an error in a change of 13% (15% among films), against a bar of 10% and 69% for predicting no change", "least_change_taken_as_resolved": "17%"}}, "failed": {"Tauc gap, between like materials": "an error in a change of 29%, against a bar of 9% and 24% for predicting no change"}}, "atoms_in_the_cell": {"Ge": 34, "Sb": 12, "Se": 50}, "density_g_per_cm3": 4.837, "youngs_modulus_gpa": 24.969, "mean_coordination": 2.938, "mean_bond_length_angstrom": 2.538, "formation_energy_ev_per_atom": -0.139, "static_dielectric_constant": 19.124, "refractive_index": 3.3, "tauc_gap_ev": 1.13, "bulk_modulus_gpa": 19.349, "shear_modulus_gpa": 9.716, "electronic_dielectric_constant": 9.985, "hse06_gap_between_levels_at_gamma_ev": 1.351, "failures": [], "structure_from_the_learned_potential": {"cubic_cell_side_angstrom": 13.872, "positions_angstrom": {"Ge": [[3.044, 11.359, 3.233], [6.12, 3.845, 10.806], [10.119, 4.847, 4.125], [0.29, 0.364, 3.75], [3.349, 2.839, 12.795], [2.414, 11.573, 10.842], [8.605, 8.46, 2.904], [1.543, 13.867, 10.153], [9.665, 8.007, 10.682], [11.221, 12.081, 3.951], [1.888, 9.864, 12.622], [5.902, 7.646, 9.58], [7.813, 2.227, 8.285], [1.43, 4.658, 13.657], [13.076, 0.984, 11.394], [2.557, 13.299, 0.474], [8.129, 10.292, 4.636], [5.067, 6.198, 2.416], [5.772, 13.27, 8.921], [2.74, 5.681, 10.595], [2.536, 0.617, 2.669], [13.157, 8.193, 13.349], [11.178, 0.934, 0.659], [5.632, 5.399, 0.159], [8.621, 4.677, 12.009], [8.275, 11.67, 1.564], [4.27, 4.183, 3.575], [7.21, 9.963, 6.916], [12.761, 0.723, 7.168], [8.626, 10.451, 8.922], [7.904, 4.473, 2.845], [4.591, 9.832, 9.222], [11.991, 1.393, 3.046], [1.952, 12.761, 6.828]], "Sb": [[1.713, 7.878, 6.346], [13.735, 12.761, 0.408], [9.88, 12.656, 12.07], [0.107, 4.379, 6.524], [4.973, 2.526, 6.384], [3.175, 8.053, 2.385], [12.24, 8.21, 4.549], [4.211, 9.119, 13.739], [11.86, 4.454, 0.959], [12.242, 6.193, 7.903], [11.292, 3.889, 9.447], [10.438, 7.968, 13.31]], "Se": [[13.424, 9.257, 6.637], [7.423, 12.364, 3.67], [13.171, 12.344, 11.832], [13.573, 2.628, 8.619], [9.997, 2.701, 7.512], [10.361, 10.632, 5.613], [10.627, 6.348, 2.241], [1.248, 6.072, 8.288], [10.637, 11.15, 1.813], [11.117, 5.56, 12.515], [1.081, 1.14, 5.871], [8.948, 5.904, 9.794], [5.797, 3.096, 13.477], [2.224, 9.955, 8.995], [7.84, 13.256, 13.733], [3.545, 4.797, 5.711], [9.713, 2.911, 0.892], [7.468, 6.583, 13.16], [0.572, 8.311, 11.368], [7.05, 0.544, 6.816], [5.192, 11.192, 7.253], [13.514, 1.744, 13.757], [10.393, 0.339, 4.462], [4.102, 13.484, 4.111], [8.818, 12.687, 9.587], [6.758, 7.697, 7.276], [0.613, 4.697, 11.38], [12.224, 3.591, 4.072], [10.726, 9.326, 8.995], [4.459, 9.556, 4.075], [7.424, 9.535, 1.018], [3.731, 3.333, 10.348], [3.357, 0.35, 8.375], [13.856, 12.72, 8.479], [3.537, 6.213, 13.114], [6.199, 2.772, 3.941], [6.45, 4.138, 7.807], [2.588, 2.996, 2.345], [0.409, 10.066, 0.702], [4.266, 11.644, 0.974], [0.474, 6.54, 4.459], [10.542, 1.193, 11.466], [4.846, 11.42, 11.036], [10.396, 6.634, 5.801], [6.943, 6.665, 3.828], [7.551, 9.269, 10.786], [3.629, 0.423, 12.488], [7.129, 1.606, 10.468], [13.596, 11.909, 4.079], [0.14, 6.616, 0.991]]}}, "structure_relaxed_by_dft": {"cubic_cell_side_angstrom": 13.933, "positions_angstrom": {"Ge": [[2.962, 11.415, 3.296], [6.16, 3.876, 10.917], [10.089, 4.987, 4.168], [0.251, 0.476, 3.762], [3.281, 2.826, 12.741], [2.435, 11.695, 10.848], [8.636, 8.423, 2.984], [1.564, 0.055, 10.113], [9.746, 8.034, 10.709], [11.246, 12.215, 3.95], [1.944, 9.977, 12.646], [5.934, 7.703, 9.645], [7.848, 2.223, 8.372], [1.575, 4.879, 13.721], [12.968, 0.865, 11.321], [2.545, 13.361, 0.451], [8.238, 10.304, 4.702], [5.062, 6.217, 2.398], [5.82, 13.272, 8.944], [2.834, 5.709, 10.496], [2.501, 0.626, 2.672], [13.234, 8.353, 13.392], [11.116, 0.981, 0.529], [5.683, 5.432, 0.143], [8.801, 4.637, 12.109], [8.292, 11.656, 1.648], [4.262, 4.181, 3.559], [7.284, 9.982, 6.969], [12.843, 0.673, 7.192], [8.682, 10.495, 8.968], [7.884, 4.496, 2.901], [4.636, 9.888, 9.28], [12.022, 1.548, 2.971], [1.991, 12.757, 6.774]], "Sb": [[1.72, 7.864, 6.398], [13.739, 12.889, 0.392], [9.805, 12.466, 12.147], [0.053, 4.339, 6.543], [5.046, 2.505, 6.406], [3.164, 8.094, 2.262], [12.297, 8.277, 4.612], [4.304, 9.23, 13.739], [11.896, 4.487, 1.039], [12.266, 6.152, 7.979], [11.415, 3.857, 9.573], [10.532, 8.026, 13.326]], "Se": [[13.536, 9.333, 6.658], [7.427, 12.356, 3.751], [13.195, 12.309, 11.882], [13.674, 2.617, 8.661], [10.099, 2.559, 7.722], [10.481, 10.77, 5.676], [10.645, 6.44, 2.254], [1.139, 6.073, 8.35], [10.657, 11.162, 1.859], [11.206, 5.606, 12.608], [1.118, 1.129, 5.919], [9.067, 5.911, 9.864], [5.777, 3.125, 13.478], [2.26, 9.964, 9.071], [7.872, 13.217, 13.836], [3.523, 4.738, 5.706], [9.694, 2.988, 0.914], [7.637, 6.513, 13.324], [0.569, 8.439, 11.397], [7.149, 0.549, 6.851], [5.263, 11.224, 7.267], [13.509, 1.745, 13.644], [10.392, 0.418, 4.363], [4.039, 13.555, 4.193], [8.888, 12.731, 9.672], [6.78, 7.712, 7.357], [0.747, 4.771, 11.438], [12.164, 3.695, 4.239], [10.806, 9.408, 9.07], [4.335, 9.533, 4.1], [7.441, 9.516, 1.128], [3.791, 3.331, 10.303], [3.423, 0.246, 8.35], [0.017, 12.733, 8.49], [3.706, 6.359, 13.01], [6.196, 2.745, 3.941], [6.561, 4.146, 7.746], [2.628, 3.0, 2.248], [0.468, 10.174, 0.691], [4.246, 11.702, 1.036], [0.456, 6.569, 4.513], [10.43, 1.003, 11.795], [4.896, 11.519, 11.053], [10.353, 6.765, 5.838], [6.891, 6.691, 3.896], [7.639, 9.308, 10.85], [3.739, 0.404, 12.562], [7.121, 1.615, 10.547], [13.623, 12.058, 4.021], [0.066, 6.693, 0.945]]}}, "run_times": ["melt and quench on a learned NEP in LAMMPS, and an anneal on PET-MAD-S 1.6, 6 runs (96 to 104 atoms): 746 to 789 s each on 4 vCPUs (Intel Xeon).", "r²SCAN+rVV10 relaxation in VASP, 6 runs (96 to 104 atoms): 396 to 1,224 s each on 16 vCPUs (AMD EPYC, Intel Xeon).", "r²SCAN response to a field in VASP, 4 runs (96 to 104 atoms): 1,683 to 3,774 s each on 16 vCPUs (AMD EPYC, Intel Xeon).", "r²SCAN+rVV10 force constants in VASP, 4 runs (96 to 104 atoms): 592 to 822 s each on 16 vCPUs (AMD EPYC, Intel Xeon).", "r²SCAN+rVV10 elastic constants in VASP, 6 runs (96 to 104 atoms): 648 to 1,102 s each on 16 vCPUs (AMD EPYC, Intel Xeon).", "HSE06 levels in VASP, 4 runs (96 to 104 atoms): 113 to 260 s each on 16 vCPUs (AMD EPYC, Intel Xeon).", "r²SCAN optical spectrum in VASP, 4 runs (96 to 104 atoms): 473 to 712 s each on 16 vCPUs (AMD EPYC, Intel Xeon)."]}